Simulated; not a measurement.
{"formula": "SrYPd2Ga2", "space_group": "P-3m1", "property": "orbital make-up of the electronic states", "method": {"name": "r²SCAN, with Löwdin's projections of the states", "program": "our DFT code", "known_error": "In our tests on 61 crystals, our DFT code and VASP agreed within 0.05 eV on a centre and 1 point on a share nine times in ten, but another choice of orbitals often changes a share by 10 to 60% of itself, and typically moves a centre by 0.1 eV, or by 0.3 for an early metal's d and 0.7 for a metal's p."}, "notes": ["Our DFT code projects the states on free atoms' orbitals, made orthogonal by Löwdin's method, and our own script averages over energy, so counts and shares are approximate.", "A shell's centre is the mean energy of the middle 80% of its filled states, over all its element's atoms, and its marks are the means around their 10% and 90% points. Its count includes its share of the bonds, so a formally empty shell has one too.", "Energies are from the Fermi level, and states are counted down to −12 eV, or −17 for Y 4d, Ga 4s and Ga 4p. A shell may have gaps between its marks, so its centre is a mean and needn't be a level. Weight in a distant band can pull a mark far out, and the centre too.", "Densities of states are of both spins, and are converged to about 5%, except beside narrow peaks and in dips. Those at the Fermi level are averaged over about 0.1 eV, so beside a steep edge they take in its tail.", "The rest of the states lies in shells that aren't named, such as most elements' outer s, or in no orbital, as between the atoms. Most metals' empty p shells aren't projected on, so their neighbours' counts and shares take in part of that weight.", "The empty d shell of Sr is projected on for the shares, and not for the counts.", "The d shells of Sr and Y are wide enough to take in part of the neighbours' states, so their weight in the filled states and at the Fermi level can be too high."], "structure": {"cell": {"a": 4.456, "c": 7.745}, "sites": [["Sr", "1a", 0, 0, 0], ["Y", "1b", 0, 0, 0.5], ["Pd", "2d", "1/3", "2/3", 0.2954], ["Ga", "2d", "1/3", "2/3", 0.7134]], "relaxed_in": "r²SCAN", "starting_structure": "a calculated one from the Alexandria database"}, "values": {"filled_shells": {"Y 4d": {"electrons_per_atom": 2.0, "centre_eV": -2.63, "lower_mark_eV": -6.5, "upper_mark_eV": -0.3}, "Pd 4d": {"electrons_per_atom": 9.3, "centre_eV": -3.25, "lower_mark_eV": -4.1, "upper_mark_eV": -2.3}, "Ga 4s": {"electrons_per_atom": 1.3, "centre_eV": -6.33, "lower_mark_eV": -7.5, "upper_mark_eV": -1.9}, "Ga 4p": {"electrons_per_atom": 2.4, "centre_eV": -2.13, "lower_mark_eV": -4.1, "upper_mark_eV": -0.3}}, "states_at_the_fermi_level_per_eV_per_atom": 0.59, "mean_states_per_eV_per_atom_in_ranges_from_the_fermi_level": {"−1.5 to 0 eV": 0.47, "−0.3 to 0 eV": 0.54, "0 to 0.3 eV": 0.68, "0 to 1.5 eV": 0.51}, "shares_at_the_fermi_level_percent": {"Ga 4p": 51, "Y 4d": 17, "Pd 4d": 12, "Sr 4d": 11, "Ga 4s": 2, "the rest": 7}, "states_at_the_fermi_level_per_eV_per_atom_of_its_element": {"Sr 4d": 0.38, "Y 4d": 0.61, "Pd 4d": 0.21, "Ga 4s": 0.03, "Ga 4p": 0.91}}, "ground_state": {"method": "r²SCAN", "program": "our DFT code", "energy_above_hull_meV_per_atom": 24, "magnetic_order": "none"}, "notes_on_the_results": {"notes": ["Within 1.5 eV of the Fermi level the density of states, per eV and atom and averaged over about 0.1 eV, is highest (0.74) at +0.25 eV. It stays above half of that from −0.93 to +0.83 eV. Within 1.5 eV of the Fermi level it is lowest (0.30) at −1.45 eV."]}, "run_times": {"this_property": ["Our DFT code, r²SCAN single point with density of states, 2 runs (6 atoms, 405 k-points, 2,601-point k-mesh for the density of states): 10 to 13 s each on 16 vCPUs (AMD EPYC).", "Of these, the runs added for the analysis of the shells (methods run: r²SCAN) used 3.5 vCPU-minutes.", "Of these, the runs added for the analysis of the Fermi level (methods run: r²SCAN) used 2.7 vCPU-minutes.", "A calculation may also rest on runs that weren't added for it."]}}